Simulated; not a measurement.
{"formula": "V12PdGa3", "space_group": "Pmmm", "property": "magnetic ground state among collinear orders", "method": {"name": "r²SCAN", "program": "dft", "known_error": "On metals of V to Ni other than oxides and halides in our tests, it told rightly whether a magnet has a net moment or is an antiferromagnet in 82 of 96, made strong magnets' net moments 14% too large on average, and gave moments to 13 of 22 that have no magnetic order. Its competing phases and elements may have used any of our builds. Put on one zero, their energies agreed within 0.13 meV per atom in nine of ten, but about one magnetic run in fifty ended in another state."}, "notes": ["The moments are spins alone, and a site's is that within a sphere whose radius is about 0.4 of its atom's shortest bond.", "A label such as V1 counts that element's sites, in the structure's order.", "Plain r²SCAN's moments in the antiferromagnetic metals that we tested were about right where the measured ones are large, but 1 to 2 μB too high where those are about 2 μB or less. Plain r²SCAN also gives moments, small or large, to many metals that have no magnetic order."], "caution": "Some of these results are doubtful; see the notes after them.", "values": {"magnetic_order": "antiferromagnetic", "kind_of_order_is_decided_in_this_method": true, "net_moment_μB_per_formula_unit": 0.0, "site_moments_μB": {"V1": [0.42, -0.42], "V2": [0.87, -0.87], "V3": [0.88, -0.88], "V4": [1.07, -1.07], "V5": [0.58, -0.58]}, "list_of_orders": [{"order": "the ground state's order (spins opposed in all of the V3–V3 pairs at 2.27 Å, none of the V5–V5 pairs at 2.35 Å, all of the V1–V1 pairs at 2.37 Å and all of the V5–V5 pairs at 2.41 Å)", "energy_meV_per_magnetic_atom": -15.7}, {"order": "spins opposed in all of the V3–V3 pairs at 2.27 Å, all of the V5–V5 pairs at 2.35 Å, all of the V1–V1 pairs at 2.37 Å and all of the V5–V5 pairs at 2.41 Å", "energy_meV_per_magnetic_atom": -12.3}, {"order": "spins opposed in all of the V3–V3 pairs at 2.27 Å, none of the V5–V5 pairs at 2.35 Å, all of the V1–V1 pairs at 2.37 Å and none of the V5–V5 pairs at 2.41 Å (0.2 to 0.9 μB on V)", "energy_meV_per_magnetic_atom": -10.7}, {"order": "no moments", "energy_meV_per_magnetic_atom": 0}]}, "structure": {"cell": {"a": 4.779, "b": 4.779, "c": 9.581}, "sites": [["V", "2m", 0, 0.2501, 0], ["V", "2n", 0, 0.2499, 0.5], ["V", "2s", 0.5, 0, 0.1206], ["V", "2s", 0.5, 0, 0.371], ["V", "4x", 0.2492, 0.5, 0.251], ["Pd", "1f", 0.5, 0.5, 0], ["Ga", "1h", 0.5, 0.5, 0.5], ["Ga", "2q", 0, 0, 0.2499]], "relaxed_in": "r²SCAN", "starting_structure": "a calculated one from the Alexandria database"}, "ground_state": {"method": "r²SCAN", "program": "dft", "energy_above_hull_meV_per_atom": 22}, "notes_on_the_results": {"notes": ["By their coarse meshes of k-points, the list's energies can be several meV off.", "Spins are opposed in all of the V3–V3 pairs at 2.31 Å and in all of the V2–V2 pairs at 2.39 Å.", "This is the lowest state found from 48 collinear starts. The list's distances and energies, per magnetic atom, are from rougher runs with fewer k-points, on the structure relaxed from parallel spins. With the two compared states relaxed and with the full k-points, this state lies 19.7 meV per magnetic atom below the state without moments. The list leaves out further states, from −9.9 up. The atoms that count as magnetic here are 5/6 of the V."]}}